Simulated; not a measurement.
{"formula": "SrSn(PO4)2", "space_group": "C2/c", "property": "point defect", "of": {"defect": "Al on Sn's site"}, "method": {"name": "r²SCAN supercell at one k-point, searched from several starting structures in PBEsol, relaxed in VASP, given its energies by single points in our DFT code, corrected for its size, and set against HSE06's band edges", "program": "VASP 6.6.1 for the supercells' structures, with our DFT code for their energies, our DFT code for the band edges and the permittivity, and pydefect 0.10.1 for the correction", "known_error": "Twenty-four acceptors' levels were 0.26 eV from measured ones on average, and mostly too deep, and localised holes were up to 0.8 eV too deep; formation energies were 0.5 eV off for Schottky and Frenkel pairs, nearly all in halides, and a like calculation of neutral oxygen vacancies was 0.8 eV off. All those tests but the oxygen vacancies' had VASP's energies for the supercells, and not our DFT code's. The cells weren't relaxed again in our DFT code, which would usually change the energies only slightly. A capture's relaxation and emission peak are more sensitive to that."}, "notes": ["Charges from +1 to −1 were calculated, in a supercell of 96 atoms whose images lie 9.7 Å apart. There, at one mean-value k-point, away from Γ, VASP relaxed ten defect structures with PBEsol, and then, with r²SCAN, the best at each charge that the defect held. A relaxation stops, often at its first step in the second functional, once it is predicted to gain under 4 meV more in the first or 8 meV in the second, and that gain is counted. One that runs out of steps may have up to 50 meV left. The size correction (after Kumagai and Oba) uses a static permittivity of 6.5 to 9.5 by axis.", "The remaining notes are on the crystal's structure and ground state.", "The gap in r²SCAN is typically 20 to 30% too narrow, by our tests."], "caution": "Some of these results are doubtful; see the notes after them.", "structure": {"cell": {"a": 16.746, "b": 5.24, "c": 8.133, "beta": 115.98}, "sites": [["Sr", "4e", 0, 0.6796, 0.25], ["Sn", "4c", 0.25, 0.25, 0], ["P", "8f", 0.1416, 0.2383, 0.258], ["O", "8f", 0.0513, 0.2801, 0.1012], ["O", "8f", 0.1416, 0.0197, 0.8544], ["O", "8f", 0.1584, 0.459, 0.3983], ["O", "8f", 0.2209, 0.2297, 0.2127]], "relaxed_in": "r²SCAN", "starting_structure": "a measured one from the Crystallography Open Database"}, "values": {"host_band_gap_eV": 5.83, "stable_charges": [0, -1], "further_charges_may_be_stable": true, "transition_levels": [{"charges": "0/-1", "above_valence_band_eV": 1.81, "below_conduction_band_eV": 4.01, "kind": "hole localised at the defect"}], "formation_energy_with_fermi_level_at_valence_band_top_eV": {"+1": null, "0": 1.21, "-1": 3.02}, "formation_energy_with_fermi_level_in_mid_gap_eV": 0.11, "growth_for_these_energies": {"favours_the_defect": "most", "chemical_potentials_from_elements_at_0_K_eV": {"Al": -6.84, "Sn": -3.45}, "in_equilibrium_with": ["O₂ gas at 1000 K and 1 bar", "solid Sr₂P₂O₇ from the Materials Project", "solid AlPO₄ from the Materials Project"]}, "unpaired_electrons": {"0": 1, "-1": 0}, "capture_of_a_carrier": {"charge_before": 0, "captures": "electron", "zero_phonon_line_eV": 4.01, "relaxation_energy_eV": 1.68, "mean_phonon_energy_meV": 85, "huang_rhys_factor": 19.6, "classical_barrier_to_nonradiative_capture_eV": 0.81, "emission_peak_if_radiative_eV": 2.33, "emission_width_at_300_K_eV": 0.93}}, "ground_state": {"method": "r²SCAN", "program": "our DFT code", "energy_above_hull_meV_per_atom": 0, "magnetic_order": "none"}, "notes_on_the_results": {"notes": ["Aligned by the mean electrostatic potential, HSE06's valence-band top lies 0.84 eV below r²SCAN's, and its conduction-band bottom 0.30 eV above r²SCAN's, whose gap is 4.69 eV with the supercell's settings. These values leave out spin–orbit coupling, which hardly changes the ground state's gap. Unless it is said below, a deep level stays put while those edges move, so its depth changes by that edge's shift.", "The formation energies and levels are from single points in our DFT code with r²SCAN, at the same k-point, on the structures that VASP relaxed: the perfect cell's and the defect's at charges of +1, 0 and −1, and also as the trapped hole distorts it. The elements' energies are our DFT code's too, as the chemical potentials are. The structures, the spins, the orbitals that decide which states count and the relaxation that follows a capture are VASP's. So are r²SCAN's own gap and band edges above, and the energy by which the perfect crystal traps a carrier, which therefore compares only roughly with the energies here.", "At the level (0/−1) the hole is localised on a single O (one with 1 Al and 1 P neighbours). Its energy is taken from the orbital that it empties, in the distorted cell with that orbital filled, since r²SCAN would spread it out, and moves with the valence-band top from r²SCAN to HSE06. It isn't known whether the defect can turn positive, since no starting structure put a second hole into the first one's distortion.", "At a charge of −1, it has 6 O at 1.85 to 1.95 Å, where Sn had 6 O at 2.00 to 2.07 Å. At a charge of 0 the defect has the localised hole. 79% of its orbital is on one O. The O's bond to P, of 1.50 Å, lengthens by 0.11 Å, and its bond to Al, of 1.85 Å, lengthens by 0.24 Å.", "At a charge of +1 it or the atoms near it can rearrange, but the best such structure that was found didn't come out stable: it has 5 O at 1.78 to 1.90 Å, where Sn had 6 O at 2.00 to 2.07 Å (of which 1 O is now 2.40 Å away), and lies 0.3 Å off the site, and two O have formed a bond of 1.53 Å.", "At a charge of 0 the defect can capture an electron from the conduction-band bottom, which frees 4.01 eV. The atoms then move, by 2.9 amu^½ Å in mass-weighted distance, and give 1.68 eV to phonons, so the emission peaks at 2.33 eV. Of that relaxation, 0.39 eV is the correction for the cell's size, mostly for the ions' polarisation beyond it. The motion and its forces are only those within the cell. By the forces that set off that motion, the phonons' mean energy is 85 meV, and so the Huang–Rhys factor is 20. That makes the band 0.89 eV wide at half its height in the cold, and 0.93 eV at 300 K. The two states' parabolas cross 0.81 eV up, which is the classical barrier to capture without light. Any error in HSE06's gap passes into these energies. Stiff modes rule the phonons' mean energy, so the Huang–Rhys factor is a lower bound. The electron is taken from its band's edge, though by this method it first traps itself in this crystal, by 1.01 eV, which would lower the zero-phonon line by as much. In our tests in GaN, this method's emission peaks were 0.15 to 0.9 eV too low.", "By this method a hole also traps itself in the perfect crystal, by 0.99 eV, so no more than the rest of its depth binds it to the defect.", "O₂ is taken as no richer than at 1000 K and 1 bar, and all else is at 0 K. With the Fermi level less than 2.80 eV below the conduction-band bottom its energy is below zero, so it would form until it had pushed the Fermi level back.", "Only the nearest neighbours are listed, so longer bonds may be left out. HSE06 often makes so wide a gap too narrow, by a few tenths of an eV or, in the widest, by over 2 eV, so levels may lie further from one edge or both than is given, and one just inside the true gap may be missed. The edges' error also passes into the formation energies of charged states, and of those with a shallow or localised carrier.", "With two or more holes, this defect may have a lower structure than the search found, since two O atoms can then bond, and not every pair was tried. So the values that this is likeliest to change aren't given, and the others are for the structures that were found."]}, "run_times": {"this_property": ["Our DFT code, r²SCAN single point (24 atoms, 36 k-points): 17 s on 4 vCPUs (AMD EPYC).", "Our DFT code, HSE06 single point (24 atoms, 16 k-points): 40 s on 16 vCPUs (AMD EPYC).", "Our DFT code, r²SCAN single point with band energies (24 atoms, 72 k-points, bands at 4 k-points): 8 s on 16 vCPUs (AMD EPYC).", "Our DFT code, r²SCAN DFPT Γ-point phonons, permittivity and Born charges with their ground state (24 atoms, 36 k-points, further k-points of its own for the field's response): 44 s on 16 vCPUs (AMD EPYC).", "pydefect, finite-size charge corrections, 18 runs: 2 to 9 s each on 4 vCPUs, summing to 72 s.", "Our DFT code, r²SCAN single point, 5 runs (96 atoms, 1 k-point): from 30 s (charged cell) to 50 s (spin-polarised) on 4 vCPUs (Intel Xeon), summing to 3.1 min.", "Our DFT code, r²SCAN single point with band energies (24 atoms, 72 k-points, bands at 14 k-points): 23 s on 4 vCPUs (Intel Xeon).", "Its runs, timed or not, include those on the perfect crystal, and any on an element, but not those behind its hull of competing phases."]}}